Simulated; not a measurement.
{"formula": "NbV2Ru3", "space_group": "Pmma", "property": "orbital make-up of the electronic states", "method": {"name": "r²SCAN, with Löwdin's projections of the states", "program": "our DFT code", "known_error": "In our tests on 61 crystals, our DFT code and VASP agreed within 0.05 eV on a centre and 1 point on a share nine times in ten, but another choice of orbitals often changes a share by 10 to 60% of itself, and typically moves a centre by 0.1 eV, or by 0.3 for an early metal's d and 0.7 for a metal's p."}, "notes": ["Our DFT code projects the states on free atoms' orbitals, made orthogonal by Löwdin's method, and our own script averages over energy, so counts and shares are approximate.", "A shell's centre is the mean energy of the middle 80% of its filled states, over all its element's atoms, and its marks are the means around their 10% and 90% points. Its count includes its share of the bonds, so a formally empty shell has one too.", "Energies are from the Fermi level, and states are counted down to −12 eV, or −17 for Nb 4d and V 3d. A shell may have gaps between its marks, so its centre is a mean and needn't be a level. Weight in a distant band can pull a mark far out, and the centre too.", "Densities of states are of both spins, and are converged to about 5%, except beside narrow peaks and in dips. Those at the Fermi level are averaged over about 0.1 eV, so beside a steep edge they take in its tail.", "The rest of the states lies in shells that aren't named, such as most elements' outer s, or in no orbital, as between the atoms. Most metals' empty p shells aren't projected on, so their neighbours' counts and shares take in part of that weight.", "The remaining notes are on the crystal's structure and ground state.", "r²SCAN can give a metal moments that are too large, or that the real one lacks, and can choose the wrong order."], "values": {"filled_shells": {"Nb 4d": {"electrons_per_atom": 4.1, "centre_eV": -3.66, "lower_mark_eV": -5.3, "upper_mark_eV": -1.3}, "V 3d": {"electrons_per_atom": 3.8, "centre_eV": -2.26, "lower_mark_eV": -4.5, "upper_mark_eV": -0.4}, "Ru 4d": {"electrons_per_atom": 7.3, "centre_eV": -3.15, "lower_mark_eV": -4.9, "upper_mark_eV": -1.2}}, "states_at_the_fermi_level_per_eV_per_atom": 0.41, "mean_states_per_eV_per_atom_in_ranges_from_the_fermi_level": {"−1.5 to 0 eV": 0.75, "−0.3 to 0 eV": 0.65, "0 to 0.3 eV": 0.44, "0 to 1.5 eV": 1.39}, "shares_at_the_fermi_level_percent": {"V 3d": 48, "Ru 4d": 29, "Nb 4d": 9, "the rest": 14}, "states_at_the_fermi_level_per_eV_per_atom_of_its_element": {"Nb 4d": 0.21, "V 3d": 0.59, "Ru 4d": 0.23}}, "structure": {"cell": {"a": 13.067, "b": 2.993, "c": 4.396}, "sites": [["Nb", "2e", 0.25, 0, 0.1785], ["V", "4i", 0.0733, 0, 0.6839], ["Ru", "2f", 0.25, 0.5, 0.6801], ["Ru", "4j", 0.0872, 0.5, 0.1883]], "relaxed_in": "r²SCAN", "starting_structure": "a calculated one from the Open Quantum Materials Database"}, "ground_state": {"method": "r²SCAN", "program": "our DFT code", "energy_above_hull_meV_per_atom": 66, "magnetic_order": "antiferromagnetic"}, "notes_on_the_results": {"notes": ["Within 1.5 eV of the Fermi level the density of states, per eV and atom and averaged over about 0.1 eV, is highest (2.03) at +1.00 eV. Within 1.5 eV of the Fermi level it is lowest (0.38) at +0.05 eV.", "The remaining notes are on the crystal's structure and ground state.", "Another structure of this formula, one from OQMD in space group P4/mmm, lies 54 meV per atom below the crystal."]}, "run_times": {"this_property": ["Our DFT code, r²SCAN single point with density of states (24 atoms, 144 k-points, 880-point k-mesh for the density of states, spin-polarised): 99 s on 16 vCPUs (AMD EPYC)."]}}